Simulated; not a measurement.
{"formula": "La2Pt5Ga4", "space_group": "Fmmm", "property": "electric field gradients and quadrupole couplings", "method": {"name": "r²SCAN", "program": "dft", "known_error": "These runs use's own PAW data, which differ from the ground state's."}, "notes": ["The gradients are for atoms at rest. Vzz is the tensor's principal value of largest size. A coupling is the size of eQVzz/h, for the isotope's tabulated quadrupole moment Q (Stone, IAEA, INDC(NDS)-0833, 2021). A site's number counts its element's sites in the structure's order.", "Spin–orbit coupling is left out, which can move the gradients at and beside Pt. In our tests it moved some heavy elements' by next to nothing, and Bi's in Bi₂Se₃ by over half."], "caution": "Some of these results are doubtful; see the notes after them.", "values": {"sites": {"La": {"Vzz_1e21_V_per_m2": -6.39, "asymmetry": 0.22, "isotope": "139La", "quadrupole_coupling_size_MHz": 31.8, "highest_NQR_line_MHz": 6.79}, "Pt1": {"Vzz_1e21_V_per_m2": 1.49, "asymmetry": 0.53, "Vzz_axis": "along a"}, "Pt2": {"Vzz_1e21_V_per_m2": 8.66, "asymmetry": 0.84, "Vzz_axis": "along c"}, "Pt3": {"Vzz_1e21_V_per_m2": 14.0, "asymmetry": 0.6, "Vzz_axis": "along b"}, "Ga": {"Vzz_1e21_V_per_m2": -9.16, "asymmetry": 0.42, "isotope": "69Ga", "quadrupole_coupling_size_MHz": 37.9, "highest_NQR_line_MHz": 19.5}}}, "structure": {"cell": {"a": 5.651, "b": 9.736, "c": 15.495}, "sites": [["La", "8i", 0, 0, 0.3685], ["Pt", "4a", 0, 0, 0], ["Pt", "8e", 0.25, 0.25, 0], ["Pt", "8f", 0.25, 0.25, 0.25], ["Ga", "16m", 0, 0.1597, 0.1283]], "relaxed_in": "r²SCAN", "starting_structure": "a guess, made by putting other elements into a known structure and scaling its cell"}, "ground_state": {"method": "r²SCAN", "program": "dft", "energy_above_hull_meV_per_atom": 55, "magnetic_order": "none"}, "notes_on_the_results": {"notes": ["At Pt1, a coarser mesh of k-points changes the gradient by 15%.", "By Löwdin's projections in the DFT code, Pt1's d orbitals hold 8.93 electrons, and dxy + dx²−y² − (dxz + dyz)/2 − dz² is −0.15, with z along the axis of Vzz; Pt2's d orbitals hold 8.97 electrons, and dxy + dx²−y² − (dxz + dyz)/2 − dz² is −0.04, with z along the axis of Vzz; Pt3's d orbitals hold 9.00 electrons, and dxy + dx²−y² − (dxz + dyz)/2 − dz² is −0.14, with z along the axis of Vzz. These counts move charge from anions to cations, so they compare only between sites with like neighbours, and to about 0.03 electron. A positive imbalance makes Vzz more positive, but uneven p orbitals, which aren't counted, often outweigh it.", "The gradient at Pt1, Pt2 and Pt3 is what is left of large parts that cancel.", "At La and Ga, a coarser mesh of k-points may change the gradient by up to a quarter, or by 0.04 × 10²¹ V/m² where it is small.", "We haven't compared a gradient at Pt1, Pt2 and Pt3 with measurement, so the known error doesn't cover it.", "Where the asymmetry is near 1, Vzz's sign and axis say little."]}, "run_times": {"this_property": ["r²SCAN single point with electric field gradients (11 atoms, 980 k-points): 56 s on 4 vCPUs (Intel Xeon).", "r²SCAN single point with electric field gradients on a coarser k-mesh as a check (11 atoms, 448 k-points): 25 s on 4 vCPUs (Intel Xeon).", "r²SCAN single point (11 atoms, 448 k-points): 54 s on 4 vCPUs (AMD EPYC).", "Together these used 9.0 vCPU-minutes."]}}